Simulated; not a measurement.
{"formula": "Li2O", "space_group": "Fm-3m", "property": "band gap", "method": {"name": "HSE06, without phonons or spin–orbit coupling, but for the values that name the coupling", "program": "dft", "known_error": "In our tests on four oxides of alkali or alkaline-earth metals to which it gave over 4 eV, HSE06 was 1.0 to 1.7 eV narrower than the measured band gap."}, "notes": ["In hindsight, the tests on four oxides probably overstate HSE06's error by about a fifth, since for Li₂O and CaO they set its indirect gap against a measured one that is probably direct. With its direct gaps for those two, HSE06 is about 0.8 to 1.35 eV too narrow."], "structure": {"cell": {"a": 4.573}, "sites": [["Li", "8c", 0.25, 0.25, 0.25], ["O", "4a", 0, 0, 0]], "relaxed_in": "r²SCAN", "starting_structure": "a calculated one from the Open Quantum Materials Database"}, "values": {"band_gap_eV": 6.65, "gap_type": "indirect", "valence_top_at": "Γ", "conduction_bottom_at": "X", "least_direct_gap_eV": 7.16, "least_direct_gap_at": "Γ", "band_gap_with_spin_orbit_eV": 6.64}, "measured": ["The measured band gap is 8 eV, at an unstated temperature, taken here to be of the form with space group Fm-3m (quoted by Das et al., arXiv:1807.05623, 2018).", "The measured optical gap is about 6.6 eV, at an unstated temperature, by optical absorption, taken here to be of the form with space group Fm-3m (quoted by Syrotyuk and Shved, arXiv:1510.06546, 2015).", "A measured gap includes the effects of vibrations and of spin–orbit coupling, which usually narrow it, and an optical one is lower again by the exciton's binding. Where the gap is indirect, a value that isn't said to be direct or indirect may be the lowest direct gap.", "A measured optical gap includes the effect of vibrations, which usually narrow it, by as much as 1 eV in the widest gaps. The exciton's binding lowers it too, and only some calculations include that. It can lie above a calculated one where the gap is indirect or forbidden, or where it is read from a Tauc plot, which depends on the kind of transition that is assumed.", "Measured: band gap 8.0 eV.", "Measured: band gap 8.0 eV (single crystal)."], "ground_state": {"method": "r²SCAN", "program": "dft", "energy_above_hull_meV_per_atom": 0, "band_gap_eV": 5.77, "magnetic_order": "none"}, "notes_on_the_results": {"notes": ["The gap with spin–orbit coupling is HSE06's, less the 0.01 eV that the coupling takes from the gap in r²SCAN on this structure.", "The remaining notes are on the crystal's structure and ground state.", "The crystal's relaxation began in space group Pnnm with 6 atoms in the primitive cell, and ended within 0.03 Å of the higher symmetry of space group Fm-3m."]}, "run_times": {"this_property": ["HSE06 single point with band energies (3 atoms, 6×6×6 k-mesh, bands at 1 k-point): 8 s on 16 vCPUs (AMD EPYC).", "r²SCAN+SOC single point with band energies (3 atoms, 7×7×7 k-mesh, with a search for the band edges over many further k-points): 4 s on 4 vCPUs (AMD EPYC).", "Together these used 2.4 vCPU-minutes.", "Of these, the runs added for a study of the band edges with spin–orbit coupling (methods run: r²SCAN+SOC) used 16 vCPU-seconds.", "A calculation may also rest on runs that weren't added for it."]}}